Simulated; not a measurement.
{"formula": "TlIn4Br5", "space_group": "Immm", "property": "relaxed structure and formation energy", "method": {"name": "r²SCAN+rVV10", "program": "our DFT code"}, "notes": ["A learned potential took the relaxation's first steps, and DFT finished it. No distortion of lower symmetry was looked for, except any that an order of spins or orbitals brings, so the crystal may be unstable against one.", "The values with spin–orbit coupling rest on a further run, with no atom moved. All the others leave it out. In our tests on six compounds, our DFT code and VASP differed by 0.01 eV per atom on average in the coupling's effect on the formation energy.", "The hull is built from a list of measured and predicted phases of these elements, in the same method. Most of those were relaxed by a learned potential and then loosely by DFT, which in a few left the potential's cell as it was.", "Without spin–orbit coupling, which lowers free atoms of Tl, Pb, Bi and Po, the cohesive energy is too high.", "A label such as In1 counts that element's sites, in the structure's order.", "The formation energy is relative to hcp Tl, fcc In and solid Br₂.", "Our list of phases has no other structure of this formula, so none was compared.", "Without spin–orbit coupling, the gap in r²SCAN+rVV10 of a halide of Tl or Pb is typically about 10% too narrow."], "structure": {"cell": {"a": 4.644, "b": 6.562, "c": 23.172}, "sites": [["Tl", "2a", 0, 0, 0], ["In", "4i", 0, 0, 0.2008], ["In", "4i", 0, 0, 0.4002], ["Br", "2d", 0.5, 0, 0.5], ["Br", "4j", 0.5, 0, 0.1013], ["Br", "4j", 0.5, 0, 0.3006]], "relaxed_in": "r²SCAN+rVV10", "before_relaxation": {"source": "a calculated one from the Alexandria database", "space_group": "Immm", "cell": {"a": 4.736, "b": 6.697, "c": 23.66}, "sites": [["Tl", "2a", 0, 0, 0], ["In", "4i", 0, 0, 0.2007], ["In", "4i", 0, 0, 0.4001], ["Br", "2d", 0.5, 0, 0.5], ["Br", "4j", 0.5, 0, 0.1014], ["Br", "4j", 0.5, 0, 0.3006]]}}, "values": {"formation_energy_eV_per_atom": -0.716, "energy_above_hull_meV_per_atom": 68, "cohesive_energy_eV_per_atom": 2.75, "band_gap_eV": 1.32, "gap_is_direct": true, "least_direct_gap_eV": 1.32, "density_g_per_cm3": 5.0, "volume_Å3_per_atom": 35.31, "magnetic_order": "none", "formation_energy_with_spin_orbit_eV_per_atom": -0.692, "band_gap_with_spin_orbit_eV": 1.25, "least_direct_gap_with_spin_orbit_eV": 1.25, "dimensions_of_bonding": 3, "is_polar": false, "nearest_neighbours_Å": {"In–Br": 3.27, "Tl–Br": 3.28}, "neighbours": {"Tl": "6 Br (2 at 3.28 and 4 at 3.30 Å) [TlBr₆ octahedron]", "In1": "6 Br (2 at 3.27 and 4 at 3.28 Å) [InBr₆ octahedron]", "In2": "6 Br (2 at 3.27 and 4 at 3.28 Å) [InBr₆ octahedron]", "Br1": "4 In at 3.28 Å and 2 Tl at 3.28 Å", "Br2": "4 In (2 at 3.27 and 2 at 3.28 Å) and 2 Tl at 3.30 Å", "Br3": "6 In (2 at 3.27 and 4 at 3.28 Å)"}, "lowest_mixture_of_other_formulas": [{"formula": "InBr", "space_group": "Cmcm", "share_of_atoms": 0.8, "formation_energy_eV_per_atom": -0.741, "structure_is_from": "the Materials Project"}, {"formula": "TlBr", "space_group": "Pm-3m", "share_of_atoms": 0.2, "formation_energy_eV_per_atom": -0.954, "structure_is_from": "the Materials Project"}], "energy_above_that_mixture_meV_per_atom": 68}, "notes_on_the_results": {"notes": ["Through its 6 Br, Tl shares edges with 2 Tl and 10 In, and corners with 2 Tl (Tl–Br–Tl 180°) and 4 In. Through its 6 Br, In1 shares edges with 1 Tl and 11 In, and corners with 2 Tl and 4 In (In–Br–In 179 to 180°). Through its 6 Br, In2 shares edges with 4 Tl and 8 In, and corners with 6 In (In–Br–In 179 to 180°).", "The relaxed crystal is itself among the listed phases, one from Alexandria.", "No moments survive from a start with parallel spins.", "The band gap is direct, at the zone-boundary point k = (0.5, 0.5, 0). The conduction bands are as low at the zone-boundary point k = (0, 0.5, 0.5), to within 0.01 eV. Here k is in the reciprocal axes of the conventional cell."], "on_the_method": {"known_error": "On compounds with a large volume per atom in our tests, it missed measured formation enthalpies by 0.06 eV per atom and volumes by 1.7% on average. Its competing phases and elements may have used any of our builds. Put on one zero, their energies agreed within 0.13 meV per atom in nine of ten, but about one magnetic run in fifty ended in another state."}}, "run_times": {"relaxation_and_ground_state": ["The learned potential PET-MAD, first guess at the structure, which DFT may not use (10 atoms): 13 s on 4 vCPUs (Intel Xeon).", "Our DFT code, r²SCAN+rVV10 single point, 2 runs (10 atoms): 17 s (15 k-points) and 21 s (25 k-points, spin-polarised) on 4 vCPUs (Intel Xeon).", "Our DFT code, r²SCAN+rVV10 relaxation (10 atoms, 25 k-points, 7 steps): 17 s on 4 vCPUs (Intel Xeon).", "Our DFT code, r²SCAN+rVV10 relaxation (10 atoms, 120 k-points, 4 steps): 5 s on 16 vCPUs (AMD EPYC).", "Our DFT code, r²SCAN+rVV10 single point with band energies (10 atoms, 25 k-points, bands at 59 k-points): 10 s on 16 vCPUs (Intel Xeon).", "Our DFT code, r²SCAN+rVV10 single point with band energies (10 atoms, 25 k-points, bands at 36 k-points): 39 s on 4 vCPUs (Intel Xeon).", "Our DFT code, r²SCAN+rVV10+SOC single point with band energies (10 atoms, 15 k-points, bands at 8 k-points): 8 s on 16 vCPUs (Intel Xeon).", "Together these used 13 vCPU-minutes."]}}